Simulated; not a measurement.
{"formula": "Co2HfNb4Se12", "space_group": "C2/m", "property": "Bader charges", "method": {"name": "r²SCAN+rVV10, with Bader's analysis of the density", "program": "our DFT code", "known_error": "In our tests on over 100 crystals, our DFT code's and VASP's mean charges of an element differed by 0.01 e in the median, and by about 0.3 e at most, in perchlorates, where our DFT code's match a calculation with all the electrons."}, "notes": ["Sites are numbered by element in the order of the structure's list, and are given only where an element's atoms differ by 0.05 e or more.", "A Bader charge is not an oxidation state: in a salt it's usually smaller, and in an alloy it also counts how the atoms share the space.", "Our own script averages the atoms' charges, and gives any maximum of the density on a bond between two like atoms of a non-metal or metalloid to those atoms.", "Electrons between the atoms, as in an electride, count as an atom's unless the density has a maximum there.", "The values leave out spin–orbit coupling."], "caution": "The crystal's structure or ground state is in some doubt; see the notes after the results.", "structure": {"cell": {"a": 13.235, "b": 3.423, "c": 19.538, "beta": 109.8}, "sites": [["Co", "4i", 0.2303, 0, 0.286], ["Hf", "2a", 0, 0, 0], ["Nb", "4i", 0.2578, 0, 0.5928], ["Nb", "4i", 0.3767, 0, 0.8477], ["Se", "4i", 0.0363, 0, 0.8777], ["Se", "4i", 0.1288, 0, 0.4513], ["Se", "4i", 0.1864, 0, 0.7589], ["Se", "4i", 0.2019, 0, 0.0806], ["Se", "4i", 0.3772, 0, 0.3944], ["Se", "4i", 0.3989, 0, 0.718]], "relaxed_in": "r²SCAN+rVV10", "starting_structure": "a calculated one from the Open Quantum Materials Database"}, "values": {"mean_charges_e": {"Co": 0.26, "Hf": 1.49, "Nb": 1.56, "Se": -0.69}, "charges_of_unlike_sites_e": {"Nb1": 1.64, "Nb2": 1.47, "Se1": -0.87, "Se2": -0.78, "Se3": -0.43, "Se4": -0.85, "Se5": -0.58, "Se6": -0.62}, "mean_basin_volumes_Å3": {"Co": 11.2, "Hf": 17.4, "Nb": 13.3, "Se": 26.9}}, "ground_state": {"method": "r²SCAN+rVV10", "program": "our DFT code", "energy_above_hull_meV_per_atom": 114, "magnetic_order": "ferromagnetic", "kind_of_order_is_decided_in_this_method": false}, "notes_on_the_results": {"notes": ["The remaining notes are on the crystal's structure and ground state.", "The magnetic order is undecided, since a rougher run with opposed spins, which are slight within the atomic spheres, ended near or below parallel spins and wasn't followed up. DFT often gives a metal weak moments that the real one lacks, so this one's may not be real."]}, "run_times": {"this_property": ["Our DFT code, r²SCAN+rVV10 single point with Bader charges (19 atoms, 216 k-points, spin-polarised): 5.3 min on 16 vCPUs (Intel Xeon)."]}}